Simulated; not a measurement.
{"formula": "Ti2Ta2Nb3", "space_group": "C2/m", "property": "Bader charges", "method": {"name": "r²SCAN, with Bader's analysis of the density", "program": "our DFT code", "known_error": "In our tests on over 100 crystals, our DFT code's and VASP's mean charges of an element differed by 0.01 e in the median, and by about 0.3 e at most, in perchlorates, where our DFT code's match a calculation with all the electrons."}, "notes": ["Sites are numbered by element in the order of the structure's list, and are given only where an element's atoms differ by 0.05 e or more.", "A Bader charge is not an oxidation state: in a salt it's usually smaller, and in an alloy it also counts how the atoms share the space.", "Our own script averages the atoms' charges, and gives any maximum of the density on a bond between two like atoms of a non-metal or metalloid to those atoms.", "Electrons between the atoms, as in an electride, count as an atom's unless the density has a maximum there.", "The values leave out spin–orbit coupling."], "structure": {"cell": {"a": 10.169, "b": 3.309, "c": 7.498, "beta": 99.82}, "sites": [["Ti", "4i", 0.4328, 0, 0.2862], ["Ta", "4i", 0.2889, 0, 0.8613], ["Nb", "2a", 0, 0, 0], ["Nb", "4i", 0.1513, 0, 0.4315]], "relaxed_in": "r²SCAN", "starting_structure": "a calculated one from the Alexandria database"}, "values": {"mean_charges_e": {"Ti": 0.89, "Ta": -0.41, "Nb": -0.32}, "charges_of_unlike_sites_e": {"Nb1": -0.23, "Nb2": -0.37}, "mean_basin_volumes_Å3": {"Ti": 12.3, "Ta": 20.4, "Nb": 19.6}}, "ground_state": {"method": "r²SCAN", "program": "our DFT code", "energy_above_hull_meV_per_atom": 54, "magnetic_order": "none"}, "run_times": {"this_property": ["Our DFT code, r²SCAN single point with Bader charges (7 atoms, 750 k-points): 13 s on 16 vCPUs (Intel Xeon)."]}}